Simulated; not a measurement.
{"formula": "LaMg2NbN4", "space_group": "Pmn2_1", "property": "point defect", "of": {"defect": "W on Nb's site"}, "method": {"name": "HSE06 supercell at one k-point, with the atoms held where r²SCAN left them after a search in PBEsol, and corrected for its size", "program": "VASP 6.6.1, with our DFT code for the band gap and the permittivities, and pydefect 0.10.1 for the correction"}, "notes": ["Charges from +1 to −1 were calculated, in a supercell of 64 atoms whose images lie 10.9 Å apart. There, at one mean-value k-point, away from Γ, VASP relaxed ten defect structures with PBEsol, and then, with r²SCAN, the best at each charge that the defect held. A relaxation stops, often at its first step in the second functional, once it is predicted to gain under 4 meV more in the first or 8 meV in the second, and that gain is counted. One that runs out of steps may have up to 50 meV left. The size correction (after Kumagai and Oba) uses a static permittivity of 11.6 to 15.5 by axis.", "VASP then ran HSE06 on four of the defect's structures and on the perfect cell, with the atoms held. Those are the states that were stable in r²SCAN or might become so, with any other spin that lay lowest in PBEsol but that neither of the two could hold, and the hybrid hasn't tested any other charge. The valence-band top is the perfect cell's highest level, moved by r²SCAN's step from its k-point to the true top, and the gap of 3.5 eV is HSE06's by our DFT code.", "Where W has a partly filled d or f shell, its levels are less sure, since its structures and spins come from semilocal functionals, and a hybrid too can misplace such a shell. Much of the conduction-band bottom lies on La, whose 4f levels r²SCAN misplaces, so the defect's levels are less sure than usual.", "Only the nearest neighbours are listed, so longer bonds may be left out.", "Spin–orbit coupling is left out, though it is strong in the 5d shell of W, so any level or spin that involves that shell is less sure.", "The remaining notes are on the crystal's structure and ground state.", "The gap in r²SCAN is typically 20 to 30% too narrow, by our tests."], "caution": "Some of these results are doubtful; see the notes after them.", "structure": {"cell": {"a": 7.4, "b": 5.938, "c": 5.465}, "sites": [["La", "2a", 0, 0.1776, 0], ["Mg", "4b", 0.2493, 0.3316, 0.4846], ["Nb", "2a", 0, 0.8056, 0.4797], ["N", "2a", 0, 0.1352, 0.5322], ["N", "2a", 0, 0.786, 0.1245], ["N", "4b", 0.2162, 0.6608, 0.6055]], "relaxed_in": "r²SCAN", "starting_structure": "a calculated one from the Alexandria database"}, "values": {"host_band_gap_eV": 3.5, "stable_charges": [1, 0], "further_charges_may_be_stable": true, "transition_levels": [{"charges": "+1/0", "above_valence_band_eV": null, "below_conduction_band_eV": null}]}, "ground_state": {"method": "r²SCAN", "program": "our DFT code", "energy_above_hull_meV_per_atom": 10, "magnetic_order": "none"}, "notes_on_the_results": {"notes": ["As the Fermi level rises through the gap, the defect's charge goes from +1 to 0. (+1/0) isn't settled: at a charge of 0, the study in r²SCAN, with self-interaction taken out, traps its electron, and the hybrid binds it less than that study does, and by under 0.6 eV if at all, on a structure from that study. It isn't known whether the defect can turn negative.", "Counting from the valence-band top, the study from r²SCAN's energies, in the same gap, has (+1/0) at 3.08 eV. That study's energy at a charge of 0 isn't plain r²SCAN's, whose self-interaction tends to spread a carrier. The trapped electron's energy is taken from its orbital, as calculated in the same structure without that carrier. Not all of that study's levels are settled.", "At a charge of +1, it has 4 N at 1.87 to 1.89 Å, where Nb had 4 N at 1.94 to 1.98 Å.", "With self-interaction taken out, the study in r²SCAN traps an electron 0.42 eV from the conduction-band bottom, at a charge of 0. Methods can differ by half an eV or more on such a carrier, even on one structure.", "These further numbers aren't settled. A state at a charge of 0 isn't counted, since a carrier is bound less than in r²SCAN with its self-interaction taken out. If it is counted, then by HSE06's own states, at +1, 0 and −1, (+1/0) lies 0.14 eV below the conduction-band bottom.", "No starting structure put a second electron into the first one's distortion, so a state with two may lie lower than any here, which would deepen its level or add one.", "HSE06 often makes so wide a gap too narrow, by a few tenths of an eV or, in the widest, by over 2 eV, so levels may lie further from one edge or both than is given, and one just inside the true gap may be missed."], "on_the_method": {"known_error": "Twenty donors' levels were 0.13 eV from measured ones on average, but the eight deeper than 0.1 eV were 0.3 off and the worst 1.2."}}, "run_times": {"this_property": ["Our DFT code, r²SCAN single point (16 atoms, 36 k-points): 10 s on 4 vCPUs (AMD EPYC).", "Our DFT code, HSE06 single point with band energies (16 atoms, 54 k-points, bands at 2 k-points): 1.7 min on 16 vCPUs (Intel Xeon).", "Our DFT code, r²SCAN single point with band energies (16 atoms, 72 k-points, bands at 4 k-points): 28 s on 4 vCPUs (Intel Xeon).", "Our DFT code, r²SCAN DFPT Γ-point phonons, permittivity and Born charges with their ground state (16 atoms, 36 k-points, further k-points of its own for the field's response): 41 s on 16 vCPUs (Intel Xeon).", "pydefect, finite-size charge corrections, 17 runs: 2 to 4 s each on 4 vCPUs, summing to 49 s.", "Its runs, timed or not, include those on the perfect crystal, and the semilocal search for the defect's structures."]}}